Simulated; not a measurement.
{"property": "segregation of a dopant, solute or vacancy to a planar fault", "host": "Cu", "host_structure": "fcc", "fault": "coherent twin boundary on (1 1 1)", "guest": "Pt on a site of Cu", "series": ["Guests on sites of Cu at the coherent twin boundary on (1 1 1) in fcc Cu"], "definition": "A segregation energy is that of the cell with the guest at a site, less that with it at the reference, 8.3 Å from the fault's middle. A negative one means that the fault binds the guest.", "method": "r²SCAN, with plane waves and PAW, in a fixed periodic cell of 192 sites, in which the faults lie 17 Å apart and the guest 8.8 Å from its images. The learned potential PET-MAD, which knows no charge, relaxed 15 starts, with the guest or its neighbours pushed off each site. r²SCAN relaxed every atom, from each ideal site, keeping each start's symmetry. The plane waves faded out smoothly about a cutoff of 570 eV, with Gaussian smearing of 0.2 eV, and energies are taken to zero width. It was relaxed on 4×4×1 k-points, and its energy is on 7×7×2. The DFT code's search for lower electronic states ran on each final structure, on the coarser mesh, and included magnetic ones. PBEsol and RPBE repeated the main sites as single points on r²SCAN's structures, at 360 and 360 eV. The structures were scaled by 0.997 for PBEsol and 1.027 for RPBE, which brings the pure host to that functional's own volume. There is no spin–orbit coupling, and no vibration or temperature. Neighbours are listed out to 3.08 Å, or to 1.22 times the nearest one's distance if that is more.", "known_errors": "No segregation energy has been checked directly. The changes that they imply in an intrinsic fault's energy missed their check against four measured alloys of Cu and Ag, with 5 to 10% of solute: all fell, as measured, but the median error was 75% (8 mJ/m²), and the three of Cu fell too far. Wider or longer cells, or denser k-meshes, moved the energies of ten substitutional solutes in nonmagnetic elemental metals by 0.005 eV (5%) on average, and at most by 0.02. Larger cells weren't tried in compounds. A search with three times the starts and no symmetry changed one of 13 cases drawn at random, none of them an interstitial, by over 0.01 eV. That was Ni in TiN, by 0.06, which can leave its site in several directions. A metal's expansion is an estimate, corrected by the finer mesh's stress and a guessed stiffness, and can differ by 0.05 Å from its relaxed structure's.", "segregation_energy_on_the_site_nearest_the_fault's_middle_eV": {"r2SCAN": 0.0, "PBEsol": 0.0, "RPBE": 0.005}, "agreement": "Every method is within 0.01 of zero.", "lowest_site_near_the_fault": {"height_ang": -4.13, "segregation_energy_eV": {"r2SCAN": -0.005, "PBEsol": -0.005, "RPBE": -0.003}}, "sites": [{"height_ang": 0.0, "segregation_energy_eV": {"r2SCAN": 0.0, "PBEsol": 0.0, "RPBE": 0.005}, "r2SCAN": {"without_the_guest": {"stacking": "hexagonal", "neighbours_ang": "12 Cu at 2.530", "bader_charge_e": 0.0}, "neighbours_ang": "6 Cu at 2.570, 6 Cu at 2.584", "move_off_the_site_ang": 0.0, "bader_charge_e": -0.74, "segregation_on_the_coarser_mesh_eV": -0.008}}, {"height_ang": -2.07, "segregation_energy_eV": {"r2SCAN": 0.004, "PBEsol": 0.004, "RPBE": 0.005}, "r2SCAN": {"without_the_guest": {"stacking": "cubic", "neighbours_ang": "9 Cu at 2.528, 3 Cu at 2.532", "bader_charge_e": 0.0}, "neighbours_ang": "6 Cu at 2.569, 3 Cu at 2.576, 3 Cu at 2.584", "move_off_the_site_ang": 0.01, "bader_charge_e": -0.74, "segregation_on_the_coarser_mesh_eV": 0.0}}, {"height_ang": -4.13, "segregation_energy_eV": {"r2SCAN": -0.005, "PBEsol": -0.005, "RPBE": -0.003}, "r2SCAN": {"without_the_guest": {"stacking": "cubic", "neighbours_ang": "12 Cu at 2.528", "bader_charge_e": 0.0}, "neighbours_ang": "6 Cu at 2.569, 6 Cu at 2.579", "move_off_the_site_ang": 0.0, "bader_charge_e": -0.74, "segregation_on_the_coarser_mesh_eV": -0.001}}, {"height_ang": -6.2, "segregation_energy_eV": {"r2SCAN": -0.002}, "r2SCAN": {"without_the_guest": {"stacking": "cubic", "neighbours_ang": "12 Cu at 2.528", "bader_charge_e": 0.0}, "neighbours_ang": "6 Cu at 2.569, 6 Cu at 2.579", "move_off_the_site_ang": 0.0, "bader_charge_e": -0.74, "segregation_on_the_coarser_mesh_eV": 0.001}}, {"height_ang": -8.26, "role": "the reference", "stands_at_eV": 0.0, "r2SCAN": {"without_the_guest": {"stacking": "cubic", "neighbours_ang": "12 Cu at 2.528", "bader_charge_e": 0.0}, "neighbours_ang": "6 Cu at 2.569, 6 Cu at 2.579", "move_off_the_site_ang": 0.0, "bader_charge_e": -0.74}}], "change_in_the_fault's_energy_for_each_percent_of_those_sites_mJ_per_m2": {"about": "It's an estimate for dilute guests spread at random, with no segregation. One part sums the energies on the 5 atomic planes of Cu nearest the fault, and is uncertain by about 0.7, from the reference alone. The other is from the fault's own stress, as each per cent changes the lattice by +0.141%, taken as alike along all axes.", "r2SCAN": 0.2, "its_parts": {"from_the_sites": -0.1, "from_the_lattice": 0.2}}, "relaxation_volume_at_the_reference_from_the_cell's_pressure_r2SCAN_ang3": 4.8, "clean_fault_r2SCAN": {"energy_mJ_per_m2": 24.3, "expansion_along_the_normal_ang": 0.01, "volume_for_each_site_ang3": 11.43}, "perfect_crystal_r2SCAN": {"space_group": "Fm-3m (225)", "unstrained_cell_to_which_the_indices_refer": {"a_ang": 3.576, "b_ang": 3.576, "c_ang": 3.576, "alpha": 90.0, "beta": 90.0, "gamma": 90.0}, "bulk_modulus_at_fixed_shape_and_sites_GPa": 162}, "structures_r2SCAN": {"about": "The atoms are those nearest the guest, in Å from it, with z along the fault's normal.", "cell_ang": [[7.585, -4.379, 0.0], [0.0, 8.759, 0.0], [0.0, 0.0, 33.043]], "at_a_height_of_0.0_ang": ["Pt 0.000 0.000 0.000", "Cu 1.291 2.222 0.000", "Cu 2.570 0.007 0.000", "Cu -1.279 -2.229 0.000", "Cu 1.279 -2.229 0.000", "Cu -2.570 0.007 0.000", "Cu -1.291 2.222 0.000", "Cu -1.285 0.742 -2.116", "Cu -1.285 0.742 2.116", "Cu 0.000 -1.484 -2.116", "Cu 0.000 -1.484 2.116", "Cu 1.285 0.742 -2.116", "Cu 1.285 0.742 2.116", "Cu -2.526 -1.459 -2.078", "Cu -2.526 -1.459 2.078", "Cu 2.526 -1.459 -2.078", "Cu 2.526 -1.459 2.078", "Cu 0.000 2.917 -2.078", "Cu 0.000 2.917 2.078", "Cu -3.783 -2.184 0.000", "Cu 0.000 4.369 0.000", "Cu 3.783 -2.184 0.000", "Cu -2.537 2.924 -2.080", "Cu -2.537 2.924 2.080", "Cu 1.264 -3.659 -2.080", "Cu 1.264 -3.659 2.080", "Cu -1.266 -0.731 -4.157", "Cu -1.266 -0.731 4.157", "Cu 0.000 1.461 -4.157", "Cu 0.000 1.461 4.157"], "at_the_reference": ["Pt 0.000 0.000 0.000", "Cu 1.285 2.225 0.000", "Cu 2.569 0.000 0.000", "Cu -1.285 -2.225 0.000", "Cu 1.285 -2.225 0.000", "Cu -2.569 0.000 0.000", "Cu -1.285 2.225 0.000", "Cu 1.286 0.742 -2.108", "Cu -1.286 -0.742 2.108", "Cu 1.286 -0.742 2.108", "Cu 0.000 -1.485 -2.108", "Cu 0.000 1.485 2.108", "Cu -1.286 0.742 -2.108", "Cu 2.530 1.461 2.075", "Cu -2.530 -1.461 -2.075", "Cu 0.000 -2.921 2.075", "Cu 2.530 -1.461 -2.075", "Cu -2.530 1.461 2.075", "Cu 0.000 2.921 -2.075", "Cu 3.793 2.190 0.000", "Cu 0.000 4.379 0.000", "Cu 3.793 -2.190 0.000", "Cu 2.535 -2.924 2.075", "Cu 1.265 -3.658 -2.075", "Cu -1.265 3.658 2.075", "Cu -2.535 2.924 -2.075", "Cu 1.265 0.731 4.150", "Cu -1.265 -0.731 -4.150", "Cu 0.000 -1.461 4.150", "Cu 1.265 -0.731 -4.150"]}, "run_times": ["r²SCAN relaxation of the perfect crystal, in the DFT code (1 atoms): 12 s on 8 vCPUs (AMD EPYC).", "r²SCAN relaxation of a fault, with single points of it and of the perfect crystal, in the DFT code, in which at least one calculation stopped for want of memory (16 atoms): 551 s on 16 vCPUs (AMD EPYC).", "a search of a guest's sites and forms on the learned potential PET-MAD (192 atoms): 70 s on 16 vCPUs (Intel Xeon).", "r²SCAN runs of the wide cell without a guest, in the DFT code, 2 runs (192 atoms): 82 to 359 s each on 16 vCPUs (AMD EPYC).", "r²SCAN relaxation and single point of a guest at one site, in the DFT code, 5 runs (192 atoms): 966 to 1,742 s each on 32 vCPUs (AMD EPYC).", "PBEsol search for the perfect crystal's volume, in the DFT code (1 atoms): 4 s on 8 vCPUs (AMD EPYC).", "PBEsol single points on r²SCAN's structures, in the DFT code, 4 runs (192 atoms): 532 to 758 s each on 16 vCPUs (AMD EPYC).", "RPBE search for the perfect crystal's volume, in the DFT code (1 atoms): 6 s on 8 vCPUs (AMD EPYC).", "RPBE single points on r²SCAN's structures, in the DFT code, 4 runs (192 atoms): 473 to 825 s each on 16 vCPUs (AMD EPYC)."]}